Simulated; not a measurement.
{"formula": "La2NbO5", "space_group": "I4/m", "property": "band gap under pressure", "method": {"name": "r²SCAN, from cells of slightly less and more volume with the shape and atoms relaxed, at 0 K", "program": "dft", "known_error": "In our tests of r²SCAN on nine mostly stiff crystals without moments, the gap's dE/d ln V was on average 1.0 eV from the measured one and its dE/dP 7 meV per GPa, though a soft crystal's error per GPa can be many times that."}, "notes": ["The remaining notes are on the crystal's structure and ground state.", "The gap in r²SCAN is typically 20 to 30% too narrow, by our tests."], "values": {"gap_slope_with_pressure_meV_per_GPa": -18.1, "gap_slope_with_log_volume_eV": 2.32, "least_direct_gap_slope_with_log_volume_eV": 2.27, "hydrostatic_bulk_modulus_GPa": 128}, "structure": {"cell": {"a": 8.995, "c": 6.176}, "sites": [["La", "8h", 0.1122, 0.3255, 0], ["Nb", "4e", 0, 0, 0.2749], ["O", "4d", 0, 0.5, 0.25], ["O", "16i", 0.0935, 0.8096, 0.227]], "relaxed_in": "r²SCAN", "starting_structure": "a calculated one from the Open Quantum Materials Database"}, "ground_state": {"method": "r²SCAN", "program": "dft", "energy_above_hull_meV_per_atom": 96, "band_gap_eV": 2.0, "magnetic_order": "none"}, "notes_on_the_results": {"notes": ["With 2% less and more volume (steps of 0.02 in ln V), and the shape and atoms relaxed, the pressure changes by +2.69 and −2.43 GPa, which is a bulk modulus of 128 GPa. Each 1% of volume changes a by 0.29% and c by 0.42%.", "The r²SCAN gap changes by −46 meV when squeezed and by +47 meV when stretched, so dE/d ln V is 2.32 eV and dE/dP is −18.1 meV per GPa.", "The least direct gap changes by −45 meV when squeezed and by +46 meV when stretched, so its dE/d ln V is 2.27 eV and its dE/dP is −17.7 meV per GPa."]}, "run_times": {"this_property": ["r²SCAN relaxation in a fixed cell, 5 runs (16 atoms, 192 k-points): from 9 s (3 steps) to 20 s (5 steps) on 16 vCPUs (AMD EPYC), summing to 69 s.", "r²SCAN single point with band energies, 3 runs (16 atoms, 45 k-points, bands at 30 k-points): 15 to 17 s each on 4 vCPUs (AMD EPYC), summing to 47 s.", "Together these used 22 vCPU-minutes."]}}